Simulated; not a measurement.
{"formula": "CdZn4Se4S", "space_group": "Imm2", "property": "point defect", "of": {"defect": "S vacancy"}, "method": {"name": "r²SCAN supercell at one k-point, searched from several starting structures in PBEsol, corrected for its size, and set against HSE06's band edges", "program": "VASP 6.6.1, with our DFT code for the band edges and the permittivity, and pydefect 0.10.1 for the correction", "known_error": "Seven anion vacancies' levels were 0.6 eV from measured ones on average; formation energies were 0.5 eV off for Schottky and Frenkel pairs, nearly all in halides, and a like calculation of neutral oxygen vacancies was 0.8 eV off."}, "notes": ["Charges from +2 to 0 were calculated, in a supercell of 50 atoms whose images lie 9.9 Å apart. There, at one mean-value k-point, away from Γ, VASP relaxed seven defect structures with PBEsol, and then, with r²SCAN, the best at each charge that the defect held. A relaxation stops, often at its first step in the second functional, once it is predicted to gain under 4 meV more in the first or 8 meV in the second, and that gain is counted. One that runs out of steps may have up to 50 meV left. The size correction (after Kumagai and Oba) uses a static permittivity of 9.5.", "The remaining notes are on the crystal's structure and ground state.", "The gap in r²SCAN is typically 20 to 30% too narrow, by our tests."], "caution": "Some of these results are doubtful; see the notes after them.", "values": {"host_band_gap_eV": 2.3, "stable_charges": [2, 0], "further_charges_may_be_stable": true, "transition_levels": [{"charges": "+2/0", "above_valence_band_eV": 0.89, "below_conduction_band_eV": 1.4}], "formation_energy_with_fermi_level_at_valence_band_top_eV": {"+2": -0.62, "+1": 0.62, "0": 1.17}, "formation_energy_with_fermi_level_in_mid_gap_eV": 1.17, "growth_for_these_energies": {"favours_the_defect": "most", "chemical_potentials_from_elements_at_0_K_eV": {"S": -1.79}, "in_equilibrium_with": ["the phases into which the crystal would decompose, in its place", "elemental Cd", "solid CdSe from the Materials Project", "solid ZnS from the Materials Project", "solid ZnSe from the Materials Project"]}, "opposite_growth": {"chemical_potentials_from_elements_at_0_K_eV": {"S": -0.26}, "in_equilibrium_with": ["the phases into which the crystal would decompose, in its place", "elemental Se", "solid ZnS from the Materials Project", "solid ZnSe from the Materials Project"], "adds_to_formation_energy_eV": 1.53}, "capture_of_a_carrier": {"charge_before": 1, "captures": "hole", "zero_phonon_line_eV": 1.24, "relaxation_energy_eV": 1.23, "mean_phonon_energy_meV": 9, "huang_rhys_factor": 139.7, "classical_barrier_to_nonradiative_capture_eV": 0.0, "emission_peak_if_radiative_eV": null, "emission_width_at_300_K_eV": null}}, "structure": {"cell": {"a": 4.03, "b": 20.11, "c": 5.722}, "sites": [["Cd", "2a", 0, 0, 0], ["Zn", "4d", 0, 0.203, 0.0213], ["Zn", "4d", 0, 0.4007, 0.0198], ["Se", "4d", 0, 0.105, 0.2758], ["Se", "4d", 0, 0.3016, 0.2743], ["S", "2b", 0, 0.5, 0.2309]], "relaxed_in": "r²SCAN", "starting_structure": "a calculated one from the Materials Project"}, "ground_state": {"method": "r²SCAN", "program": "our DFT code", "energy_above_hull_meV_per_atom": 13, "magnetic_order": "none"}, "notes_on_the_results": {"notes": ["Aligned by the mean electrostatic potential, HSE06's valence-band top lies 0.34 eV below r²SCAN's, and its conduction-band bottom 0.21 eV above r²SCAN's, whose gap is 1.75 eV with the supercell's settings. Unless it is said below, a deep level stays put while those edges move, so its depth changes by that edge's shift.", "The level (+2/0) takes more than one electron at once (negative U), and there the charge +1 lies 0.34 eV higher.", "At a charge of +2, its 2 nearest Zn (at first 2.33 Å away) move about 0.65 Å outwards, and its 2 nearest Cd (at first 2.54 Å away) move about 0.55 Å outwards. At a charge of 0, its 2 nearest Zn (at first 2.33 Å away) move by up to 0.3 Å outwards, and its 2 nearest Cd (at first 2.54 Å away) move about 0.7 Å inwards.", "These energies put the crystal 13 meV per atom above its competing phases of other formulas, which is within the functional's error, so it is taken as level with them, which narrows the chemical potentials' range or fixes them.", "At a charge of +1 the defect can capture a hole from the valence-band top, which frees 1.24 eV. The atoms then move, by 14.0 amu^½ Å in mass-weighted distance, and give 1.23 eV to phonons, so the emission peaks at 0.01 eV. Of that relaxation, 0.10 eV is the correction for the cell's size, mostly for the ions' polarisation beyond it. The motion and its forces are only those within the cell. By the forces that set off that motion, the phonons' mean energy is 9 meV, and so the Huang–Rhys factor is 140. That makes the band 0.24 eV wide at half its height in the cold, and 0.60 eV at 300 K. The two states' parabolas cross 0.00 eV up, which is the classical barrier to capture without light. Any error in HSE06's gap passes into these energies. This capture is at the level (+2/+1), 1.24 eV above the valence-band top and 1.06 eV below the conduction-band bottom. That isn't among the levels above, since the state at a charge of +1 misses being stable by 0.34 eV where it comes nearest. In that state, with one unpaired electron and 48% of the atoms' spin on two Cd and one Se, its 2 nearest Zn (at first 2.33 Å away) move about 0.55 Å outwards, and its 2 nearest Cd (at first 2.54 Å away) move about 0.3 Å inwards. Stiff modes rule the phonons' mean energy, so the Huang–Rhys factor is a lower bound. By these energies so much of what the capture frees goes to phonons that it would hardly give light, so its peak and width are only for information. In our tests in GaN, this method's emission peaks were 0.15 to 0.9 eV too low.", "No run was made at a negative charge, since the search stops where PBEsol shows no level of the defect's own for more electrons, so such a state isn't ruled out.", "With the Fermi level less than 0.31 eV above the valence-band top its energy is below zero, so it would form until it had pushed the Fermi level back."]}, "run_times": {"this_property": ["Our DFT code, r²SCAN single point (10 atoms, 40 k-points): 6 s on 4 vCPUs (AMD EPYC 9R45).", "Our DFT code, HSE06 single point (10 atoms, 48 k-points): 54 s on 16 vCPUs (Intel Xeon).", "Our DFT code, r²SCAN single point with band energies (10 atoms, 100 k-points, bands at 4 k-points): 33 s on 4 vCPUs (Intel Xeon Platinum 8259CL).", "Our DFT code, r²SCAN DFPT Γ-point phonons, permittivity and Born charges with their ground state (10 atoms, 60 k-points, 405-point k-mesh for the density and further k-points of its own for the field's response): 6.5 min on 4 vCPUs (Intel Xeon 6975P-C).", "pydefect, finite-size charge corrections, 8 runs: 2 to 3 s each on 4 vCPUs (AMD EPYC), summing to 19 s.", "Its runs, timed or not, include those on the perfect crystal, and any on an element, but not those behind its hull of competing phases."]}}